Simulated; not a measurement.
{"formula": "Ba3Bi2O6", "space_group": "P-1", "property": "dielectric response", "method": {"name": "r²SCAN perturbation theory, at 0 K", "program": "our DFT code", "known_error": "In our tests of r²SCAN on salts of Pb or Bi, without spin–orbit coupling, the static permittivity was typically 17% from the measured one and up to 68% (12 crystals), and no electronic permittivity under 10 was compared with a measurement."}, "notes": ["The indices and the reflectance, at normal incidence, hold well below the gap and above the vibrations, and the polarisability is by Clausius and Mossotti's relation. A single permittivity is a mean over directions, and the single index and the reflectance follow from the mean electronic permittivity. The principal indices are listed lowest first, and the birefringence is their spread.", "Tensors have x along a and y in the plane of a and b, and a Born tensor is that of the atom at its site's listed position, with a row for each direction of the field. An element's sites are numbered in the structure's order.", "The listed frequencies are harmonic, at Γ and transverse, with each degenerate set given once. Stability away from Γ wasn't calculated."], "values": {"static_permittivity": 18.7, "electronic_permittivity": 4.01, "ionic_permittivity": 14.7, "refractive_index": 2.0, "principal_refractive_indices": [1.967, 2.006, 2.036], "birefringence": 0.069, "reflectance_below_the_gap": 0.112, "electronic_polarisability_Å3_per_formula_unit": 27.6, "static_permittivity_tensor": [[23.8, -1.7, -0.1], [-1.7, 16.7, -0.7], [-0.1, -0.7, 15.6]], "electronic_permittivity_tensor": [[4.08, 0.06, -0.03], [0.06, 4.09, -0.02], [-0.03, -0.02, 3.87]], "born_charges_e": [{"site": "Ba1", "mean": 3.04, "tensor": [[2.88, -0.2, -0.09], [0.37, 2.98, -0.12], [0.2, -0.25, 3.25]]}, {"site": "Ba2", "mean": 2.65, "tensor": [[2.55, 0.18, 0.12], [0.13, 2.75, -0.09], [-0.17, 0.02, 2.64]]}, {"site": "Ba3", "mean": 2.82, "tensor": [[2.84, 0.04, -0.22], [0.1, 2.84, -0.19], [-0.04, -0.17, 2.8]]}, {"site": "Ba4", "mean": 2.94, "tensor": [[3.18, -0.07, -0.04], [-0.08, 3.27, 0.34], [0.04, 0.19, 2.38]]}, {"site": "Ba5", "mean": 2.7, "tensor": [[2.57, 0.01, 0.08], [-0.22, 2.63, -0.38], [0.04, -0.14, 2.91]]}, {"site": "Bi1", "mean": 2.66, "tensor": [[2.94, 0.05, -0.05], [0.25, 2.72, 0.37], [-0.17, 0.42, 2.31]]}, {"site": "Bi2", "mean": 2.61, "tensor": [[2.81, 0.21, -0.02], [0.12, 3.05, 0.31], [0.16, 0.33, 1.98]]}, {"site": "Bi3", "mean": 2.3, "tensor": [[2.6, 0.22, -0.14], [0.23, 2.07, 0.46], [-0.2, 0.47, 2.23]]}, {"site": "O1", "mean": -2.36, "tensor": [[-2.92, 0.45, 0.68], [0.54, -2.13, -0.35], [0.33, -0.22, -2.04]]}, {"site": "O2", "mean": -2.22, "tensor": [[-1.62, -0.04, 0.2], [-0.03, -2.0, -0.75], [0.17, -0.36, -3.04]]}, {"site": "O3", "mean": -2.32, "tensor": [[-2.72, -0.91, 0.11], [-0.82, -2.57, 0.03], [-0.09, -0.16, -1.67]]}, {"site": "O4", "mean": -2.26, "tensor": [[-2.63, 0.67, -0.34], [0.44, -2.53, 0.27], [-0.08, 0.15, -1.63]]}, {"site": "O5", "mean": -2.12, "tensor": [[-1.79, 0.06, 0.56], [0.16, -1.81, -0.54], [0.5, -0.24, -2.75]]}, {"site": "O6", "mean": -2.18, "tensor": [[-2.09, -0.91, -0.01], [-0.74, -2.69, 0.07], [-0.25, -0.39, -1.76]]}, {"site": "O7", "mean": -2.21, "tensor": [[-2.95, 0.65, -0.27], [0.27, -1.86, 0.07], [0.07, -0.01, -1.84]]}, {"site": "O8", "mean": -2.22, "tensor": [[-1.51, -0.27, 0.11], [-0.32, -3.28, 0.85], [0.07, 0.53, -1.87]]}, {"site": "O9", "mean": -2.31, "tensor": [[-2.71, -0.26, -0.74], [-0.21, -1.95, -0.41], [-0.48, -0.28, -2.27]]}], "infrared_active_frequencies_cm-1": [36, 36, 41, 52, 58, 61, 64, 69, 75, 79, 85, 87, 89, 99, 106, 113, 118, 120, 124, 128, 133, 135, 145, 148, 165, 166, 177, 182, 196, 208, 241, 250, 265, 274, 281, 296, 312, 326, 351, 496, 503, 514, 523, 529, 550, 595, 617, 628], "permittivity_that_each_adds": [2.14, 0.48, 1.28, 1.85, 0.18, 0.37, 0.25, 0.07, 0.09, 0.02, 0.26, 0.28, 0.53, 0.34, 0.38, 0.1, 0.2, 0.73, 0.1, 0.13, 0.29, 0.32, 0.52, 0.37, 0.05, 0.07, 0.2, 0.22, 0.26, 0.07, 0.26, 0.17, 0.37, 0.26, 0.03, 0.21, 0.14, 0.08, 0.03, 0.11, 0.2, 0.15, 0.12, 0.2, 0.1, 0.11, 0.0, 0.0], "other_optical_frequencies_cm-1": [38, 44, 46, 49, 55, 58, 62, 66, 69, 74, 82, 83, 86, 90, 98, 101, 107, 111, 120, 121, 130, 138, 142, 154, 157, 168, 175, 178, 186, 210, 251, 262, 266, 268, 278, 299, 325, 333, 362, 506, 510, 513, 528, 548, 585, 607, 614, 635], "highest_polar_longitudinal_frequency_cm-1": 639}, "structure": {"cell": {"a": 6.344, "b": 9.93, "c": 12.091, "alpha": 74.26, "beta": 89.59, "gamma": 71.58}, "sites": [["Ba", "1a", 0, 0, 0], ["Ba", "2i", 0.1159, 0.7279, 0.7838], ["Ba", "2i", 0.1799, 0.6026, 0.1997], ["Ba", "2i", 0.4065, 0.2095, 0.4254], ["Ba", "2i", 0.4925, 0.0343, 0.799], ["Bi", "2i", 0.0475, 0.8916, 0.3836], ["Bi", "2i", 0.2535, 0.5029, 0.5742], ["Bi", "2i", 0.3497, 0.3398, 0.989], ["O", "2i", 0.0278, 0.4212, 0.3456], ["O", "2i", 0.1181, 0.8757, 0.2193], ["O", "2i", 0.2229, 0.0391, 0.3699], ["O", "2i", 0.2579, 0.9453, 0.6676], ["O", "2i", 0.2758, 0.32, 0.1562], ["O", "2i", 0.2798, 0.1553, 0.9752], ["O", "2i", 0.3049, 0.7449, 0.9835], ["O", "2i", 0.3115, 0.279, 0.6396], ["O", "2i", 0.4449, 0.5557, 0.6853]], "relaxed_in": "r²SCAN", "starting_structure": "a guess, made by putting other elements into another crystal's structure, and relaxing or resizing it with learned potentials"}, "ground_state": {"method": "r²SCAN", "program": "our DFT code", "energy_above_hull_meV_per_atom": 0, "magnetic_order": "none"}, "notes_on_the_results": {"notes": ["Of the 14.7 that the ions add to the mean permittivity, 2.14 comes from the vibration at 36 cm⁻¹ (kinetic energy 49% Ba, 35% Bi and 16% O), 1.85 from that at 52 cm⁻¹ (52% Bi, 27% Ba and 20% O) and 1.28 from that at 41 cm⁻¹ (43% Ba, 33% O and 24% Bi). The polar vibrations' mean frequency, weighted by what each adds and taken over inverse squares, is 59 cm⁻¹.", "The lowest optical vibration's kinetic energy is 49% Ba, 35% Bi and 16% O, and the highest one's 96% O.", "The structure's symmetry forbids piezoelectricity.", "The remaining notes are on the crystal's structure and ground state.", "An estimate puts this formula's other structure higher. It rests on a stored DFT result in VASP's r²SCAN, shifted by a fit to the scale of our DFT code's r²SCAN. Only the shift depends on a structure that a learned potential relaxed.", "Without spin–orbit coupling, a wide gap in r²SCAN of an oxide of Bi is typically within about 10% of the measured edge of absorption."]}, "run_times": {"this_property": ["Our DFT code, r²SCAN DFPT Γ-point phonons, permittivity and Born charges with their ground state (33 atoms, 18 k-points, further k-points of its own for the field's response): 3.3 min on 16 vCPUs (AMD EPYC).", "Our DFT code, r²SCAN DFPT Γ-point phonons with their ground state (33 atoms, 72 k-points): 17 min on 16 vCPUs (AMD EPYC).", "Together these used 5.4 vCPU-hours."]}}